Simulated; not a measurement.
{"formula": "Mg3Se2S", "space_group": "Immm", "property": "electric field gradients and quadrupole couplings", "method": {"name": "r²SCAN", "program": "dft", "known_error": "In our tests on 74 crystals, 83 quadrupole couplings of various elements lay typically 10% from the measured ones, and within 25% four times in five, though small ones can be far off."}, "notes": ["The gradients are for atoms at rest. Vzz is the tensor's principal value of largest size. A coupling is the size of eQVzz/h, for the isotope's tabulated quadrupole moment Q (Stone, IAEA, INDC(NDS)-0833, 2021). A site's number counts its element's sites in the structure's order.", "The remaining notes are on the crystal's structure and ground state.", "The gap in r²SCAN is typically 20 to 30% too narrow, by our tests."], "values": {"sites": {"Mg1": {"Vzz_1e21_V_per_m2": 0.48, "asymmetry": 0.16, "Vzz_axis": "along b (towards a neighbouring S)", "isotope": "25Mg", "quadrupole_coupling_size_MHz": 2.33, "highest_NQR_line_MHz": 0.696}, "Mg2": {"Vzz_1e21_V_per_m2": -0.198, "asymmetry": 0.33, "Vzz_axis": "along b (towards a neighbouring Se)", "isotope": "25Mg", "quadrupole_coupling_size_MHz": 0.952, "highest_NQR_line_MHz": 0.28}, "Se": {"Vzz_1e21_V_per_m2": -1.29, "asymmetry": 0.32}, "S": {"Vzz_1e21_V_per_m2": 1.05, "asymmetry": 0.28, "isotope": "33S", "quadrupole_coupling_size_MHz": 1.76, "highest_NQR_line_MHz": 0.89}}}, "structure": {"cell": {"a": 3.803, "b": 5.39, "c": 11.43}, "sites": [["Mg", "2a", 0, 0, 0], ["Mg", "4i", 0, 0, 0.3417], ["Se", "4j", 0.5, 0, 0.1672], ["S", "2d", 0.5, 0, 0.5]], "relaxed_in": "r²SCAN", "starting_structure": "a calculated one from the Alexandria database"}, "ground_state": {"method": "r²SCAN", "program": "dft", "energy_above_hull_meV_per_atom": 18, "magnetic_order": "none"}, "run_times": {"this_property": ["r²SCAN single point with electric field gradients (6 atoms, 320 k-points): 7 s on 4 vCPUs (AMD EPYC)."]}}